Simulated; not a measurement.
{"formula": "SrMgCo(PO4)2", "space_group": "P-1", "property": "dielectric response", "method": {"name": "r²SCAN+U (U = 2.3 eV on Co) finite displacements for the vibrations and the Born charges, by forces and Berry phases, and HSE06 perturbation theory for the electronic permittivity, at 0 K, in its magnetic order", "program": "dft", "known_error": "In our tests of this method on magnetic insulators in which HSE06 gave a value, most of them with a U, the electronic permittivity was typically 5% from the measured one (12 crystals, whose mean errors reached 10%), and the static one typically 7% (15, many measured at room temperature, whose mean errors reached 21%)."}, "notes": ["Perturbation theory here doesn't take r²SCAN with spin, so the electronic permittivity is HSE06's, on the same structure.", "The indices and the reflectance, at normal incidence, hold well below the gap and above the vibrations, and the polarisability is by Clausius and Mossotti's relation. A single permittivity is a mean over directions, and the single index and the reflectance follow from the mean electronic permittivity. The principal indices are listed lowest first, and the birefringence is their spread.", "Tensors have x along a and y in the plane of a and b, and a Born tensor is that of the atom at its site's listed position, with a row for each direction of the field. An element's sites are numbered in the structure's order.", "The listed frequencies are harmonic, at Γ and transverse, with each degenerate set given once. Stability away from Γ wasn't calculated.", "The remaining notes are on the crystal's structure and ground state.", "In our tests on oxides, the gap in r²SCAN with a U missed measured ones by 0.5 eV on average, and was about as often too wide as too narrow.", "r²SCAN+U can choose the wrong magnetic order, or give one to a crystal that really has none."], "structure": {"cell": {"a": 5.5, "b": 6.748, "c": 9.223, "alpha": 110.5, "beta": 101.31, "gamma": 97.89}, "sites": [["Sr", "2i", 0.241, 0.199, 0.4428], ["Mg", "2i", 0.496, 0.4036, 0.1549], ["Co", "2i", 0.1348, 0.8503, 0.0568], ["P", "2i", 0.1101, 0.574, 0.2617], ["P", "2i", 0.3449, 0.0259, 0.8017], ["O", "2i", 0.1226, 0.4108, 0.0965], ["O", "2i", 0.1205, 0.9493, 0.8628], ["O", "2i", 0.1462, 0.4807, 0.7023], ["O", "2i", 0.1549, 0.8033, 0.2635], ["O", "2i", 0.2499, -0.0001, 0.6292], ["O", "2i", 0.3379, 0.5481, 0.3763], ["O", "2i", 0.4544, 0.1159, 0.1874], ["O", "2i", 0.4877, 0.2625, 0.9181]], "relaxed_in": "r²SCAN+U (U = 2.3 eV on Co)", "starting_structure": "a calculated one from the Materials Project"}, "values": {"static_permittivity": 8.55, "electronic_permittivity": 2.81, "ionic_permittivity": 5.74, "refractive_index": 1.68, "principal_refractive_indices": [1.658, 1.678, 1.692], "birefringence": 0.035, "reflectance_below_the_gap": 0.064, "electronic_polarisability_Å3_per_formula_unit": 13.8, "static_permittivity_tensor": [[9.58, -0.43, -0.47], [-0.43, 8.05, -0.3], [-0.47, -0.3, 8.01]], "electronic_permittivity_tensor": [[2.83, 0.03, 0.04], [0.03, 2.78, -0.02], [0.04, -0.02, 2.81]], "born_charges_e": [{"site": "Sr", "mean": 2.62, "tensor": [[2.4, 0.11, 0], [0.11, 2.55, 0.12], [0.07, 0.05, 2.93]]}, {"site": "Mg", "mean": 2.14, "tensor": [[2.28, -0.11, 0.02], [-0.03, 2.26, 0.13], [-0.1, 0.06, 1.89]]}, {"site": "Co", "mean": 2.24, "tensor": [[2.28, 0.1, 0.17], [0.15, 2.18, -0.35], [0.29, -0.06, 2.26]]}, {"site": "P1", "mean": 3.43, "tensor": [[3.4, 0, 0.14], [-0.27, 3.7, 0.25], [-0.08, -0.24, 3.18]]}, {"site": "P2", "mean": 3.43, "tensor": [[3.86, 0.23, 0.16], [0.19, 3.02, -0.09], [-0.02, -0.21, 3.4]]}, {"site": "O1", "mean": -1.71, "tensor": [[-1.4, 0.01, 0], [0.08, -1.59, -0.66], [0.13, -0.51, -2.13]]}, {"site": "O2", "mean": -1.8, "tensor": [[-2.3, -0.35, 0.4], [-0.26, -1.56, 0.42], [0.38, 0.37, -1.55]]}, {"site": "O3", "mean": -1.7, "tensor": [[-2.33, -0.27, 0.12], [-0.27, -1.37, -0.11], [0.24, 0, -1.38]]}, {"site": "O4", "mean": -1.77, "tensor": [[-1.18, -0.06, 0.05], [-0.02, -2.64, 0.16], [0.05, 0.19, -1.48]]}, {"site": "O5", "mean": -1.68, "tensor": [[-1.42, -0.05, -0.2], [-0.06, -1.33, 0.42], [-0.14, 0.46, -2.3]]}, {"site": "O6", "mean": -1.76, "tensor": [[-1.85, 0.18, -0.49], [0.21, -1.6, 0.12], [-0.56, 0.27, -1.83]]}, {"site": "O7", "mean": -1.76, "tensor": [[-2.14, 0.32, -0.15], [0.33, -1.82, 0.02], [-0.11, 0.03, -1.32]]}, {"site": "O8", "mean": -1.69, "tensor": [[-1.6, -0.12, -0.22], [-0.17, -1.81, -0.41], [-0.15, -0.4, -1.66]]}], "infrared_active_frequencies_cm-1": [97, 118, 127, 153, 170, 176, 181, 203, 211, 227, 239, 241, 260, 271, 298, 335, 344, 369, 442, 454, 483, 499, 549, 560, 573, 580, 606, 645, 920, 952, 964, 968, 984, 1058, 1083, 1102], "permittivity_that_each_adds": [0.34, 0.51, 0.64, 0.4, 0.55, 0.2, 0.07, 0.23, 0.05, 0.29, 0.23, 0.29, 0.06, 0.42, 0.08, 0.18, 0.04, 0.2, 0.03, 0.01, 0.03, 0.0, 0.05, 0.1, 0.03, 0.1, 0.05, 0.02, 0.01, 0.09, 0.08, 0.06, 0.09, 0.08, 0.06, 0.07], "other_optical_frequencies_cm-1": [80, 114, 125, 128, 141, 153, 156, 163, 183, 194, 198, 218, 221, 232, 254, 269, 278, 300, 340, 352, 370, 430, 452, 467, 486, 560, 569, 586, 592, 610, 641, 923, 943, 959, 996, 1013, 1057, 1080, 1150], "highest_polar_longitudinal_frequency_cm-1": 1171}, "ground_state": {"method": "r²SCAN+U", "program": "dft", "energy_above_hull_meV_per_atom": 9, "magnetic_order": "antiferromagnetic"}, "notes_on_the_results": {"notes": ["Of the 5.74 that the ions add to the mean permittivity, 0.64 comes from the vibration at 127 cm⁻¹ (kinetic energy 38% Sr, 27% O and 24% Co), 0.55 from that at 170 cm⁻¹ (50% Sr and 35% O) and 0.51 from that at 118 cm⁻¹ (46% O, 33% Sr and 11% Mg). The lowest vibration that adds 0.1 or more is at 97 cm⁻¹ (61% Sr, 17% Co and 15% O), and adds 0.34. The polar vibrations' mean frequency, weighted by what each adds and taken over inverse squares, is 173 cm⁻¹.", "The lowest optical vibration's kinetic energy is 70% Sr and 20% O, and the highest one's 57% O and 43% P.", "The structure's symmetry forbids piezoelectricity.", "A comparison in PBEsol, with a U of 3.32 eV on Co, on the crystal relaxed again, gave no result. One of its runs stopped before its end. That relaxation, and any run in PBEsol with phonons or Berry phases, count in this record's times, but not in its values."]}, "run_times": {"this_property": ["r²SCAN+U finite-difference Γ-point phonons with their ground state (52 atoms, 3×3×3 k-mesh, spin-polarised): 57 min on 16 vCPUs (AMD EPYC).", "r²SCAN+U single point with Berry-phase polarisation, 79 runs (52 atoms, 3×3×3 k-mesh, spin-polarised): 33 s to 2.1 min each on 16 vCPUs, summing to 91 min.", "HSE06 single point (52 atoms, 8 k-points, spin-polarised): 38 min on 16 vCPUs (AMD EPYC).", "HSE06 DFPT permittivity and Born charges with their ground state (52 atoms, 8 k-points, further k-points of its own for the field's response, spin-polarised): 27 min on 32 vCPUs (Intel Xeon).", "PBEsol+U single point, 3 runs (52 atoms, spin-polarised): from 16 s (3×3×3 k-mesh) to 45 s (60 k-points) on 16 vCPUs (AMD EPYC), summing to 82 s.", "PBEsol+U search for the lowest filling of the orbitals (52 atoms, 8 k-points, spin-polarised, light settings): 2.5 min on 16 vCPUs (AMD EPYC).", "PBEsol+U relaxation (52 atoms, 3×3×3 k-mesh, spin-polarised, 7 steps): 41 s on 16 vCPUs (AMD EPYC).", "PBEsol+U single point with band energies, 2 runs (52 atoms, 60 k-points, spin-polarised): 63 s (bands at 38 k-points) and 2.1 min (bands at 106 k-points) on 16 vCPUs (AMD EPYC).", "PBEsol+U DFPT Γ-point phonons, permittivity and Born charges with their ground state, unfinished (52 atoms, 36 k-points, spin-polarised): 5.2 h on 16 vCPUs (Intel Xeon).", "Together these used 150 vCPU-hours."]}}